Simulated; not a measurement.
{"formula": "LaAlO3", "space_group": "R-3c", "property": "a dopant's or impurity's charge states, levels and formation energy", "of": {"defect": "K on La's site"}, "series": ["Guests on La's site in LaAlO3 (R-3c)", "K on La's site in different crystals"], "results": {"r²SCAN": {"method": {"name": "r²SCAN supercell at one k-point, searched from several starting structures in PBEsol, corrected for its size, and set against HSE06's band edges", "program": "VASP 6.6.1 for the supercells and the alignment of the band edges, and our DFT code for the host's permittivities, gap in HSE06 and competing phases, with our own scripts for the search, the relaxations and the size correction", "known_error": "As it's run here, against 16 measured levels of s and p elements on a site (12 in Si or Ge), this method was 0.09 eV off on average, or 7% of the gap (34% at worst), where guessing mid-gap is 31% off. That passed our mark. It gave no value for 2 more. The tests of the method as it's run here weren't blind: the calculation, and our rules for which values count, were refined after results on those cases had been seen, though nothing was fitted to them. Localised holes have come out as much as 0.8 eV too deep, which for Zn in Ga₂O₃ was 108% of the measured depth. Formation energies were checked only for 8 interstitial 3d metals in Si, and were 0.43 eV (16%) from measured ones on average, and mostly too low.", "formation_energies": "They are VASP's, all lowered by 0.06 eV, which is our DFT code's difference from it on single points at a charge of −2, each with its own elements. That is because VASP's PAW files here are lighter."}, "values": {"host_band_gap_in_HSE06_eV": 5.32, "stable_charges": [0, -1, -2], "further_charges_may_be_stable": true, "transition_levels": [{"charges": "0/-1", "above_valence_band_eV": null, "below_conduction_band_eV": null}, {"charges": "-1/-2", "rests_on": "the carrier's orbital in the distorted cell without it, which avoids self-interaction", "above_valence_band_eV": 0.95, "below_conduction_band_eV": 4.37, "kind": "hole localised at the defect"}], "formation_energy_with_fermi_level_at_valence_band_top_eV": {"0": null, "-1": 3.89, "-2": 4.84}, "formation_energy_with_fermi_level_in_mid_gap_eV": -0.48, "growth_for_these_energies": {"favours_the_defect": "most", "chemical_potentials_from_elements_at_0_K_eV": {"K": -1.82, "La": -7.53}, "in_equilibrium_with": ["O₂ gas at 1000 K and 1 bar", "solid KAlO₂ from the Materials Project"]}, "unpaired_electrons": {"-1": 1, "-2": 0}, "capture_of_a_carrier": {"charge_before": -1, "captures": "electron", "zero_phonon_line_eV": 4.37, "relaxation_energy_eV": 0.96, "mean_phonon_energy_meV": 62, "huang_rhys_factor": 15.5, "classical_barrier_to_nonradiative_capture_eV": 3.03, "emission_peak_if_radiative_eV": 3.41, "emission_width_at_300_K_eV": 0.63}}, "bader_charges": {"method": "Bader's partition of r²SCAN's density in our DFT code, on VASP's structures and spins, in units of e. They are usually much smaller than formal charges.", "by_the_cell's_charge": {"−2": {"guest": 0.81, "atom_that_it_replaces": 2.15, "nearest_neighbours": [{"element": "O", "count": 12, "mean_charge": -1.59, "in_the_perfect_crystal": -1.58}]}}}, "second_code": {"method": "Our DFT code repeated the stable states in r²SCAN as single points on VASP's structures and spins, with its own PAW files and its own energies of the elements. It then searched each for a lower electronic state, with the spin free and the atoms held. The structures, the band edges, any change in a larger supercell and any hydrogen-like estimate are taken from the first calculation, so those aren't checked. For a localised carrier only the closed shell at its structure was repeated, since its energy is taken from that.", "levels_above_valence_band": {"(−1/−2)": {"VASP_eV": 0.95, "dft_eV": 0.93, "difference_as_percent_of_the_gap": -0.3}}, "formation_energy_from_the_elements_in_mid_gap": {"VASP_eV": 5.29, "dft_eV": 5.23, "difference_as_percent": -1.2}, "search_by_charge": {"−2": "It found no state more than 0.05 eV lower."}}}, "HSE06": {"method": {"name": "HSE06 supercell at one k-point, with the atoms relaxed from where r²SCAN left them after a search in PBEsol, and corrected for its size", "program": "Our DFT code, after the semilocal runs in VASP 6.6.1, with our own scripts for the search, the relaxations and the size correction", "known_error": "As it's run here, against 18 measured levels of s and p elements on a site (13 in Si or Ge), this method was 0.08 eV off on average, or 9% of the gap (36% at worst), and mostly too high, where guessing mid-gap is 32% off. That passed our mark. The tests of the method as it's run here weren't blind: the calculation, and our rules for which values count, were refined after results on those cases had been seen, though nothing was fitted to them. It usually binds a localised hole less deeply than the study in r²SCAN does."}, "values": {"host_band_gap_eV": 5.48, "stable_charges": [0, -1, -2], "further_charges_may_be_stable": true, "transition_levels": [{"charges": "0/-1", "above_valence_band_eV": 0.54, "below_conduction_band_eV": 4.94}, {"charges": "-1/-2", "above_valence_band_eV": 0.56, "below_conduction_band_eV": 4.92}], "capture_of_a_carrier": {"charge_before": -1, "captures": "electron", "zero_phonon_line_eV": 4.92, "relaxation_energy_eV": 1.02, "mean_phonon_energy_meV": 64, "huang_rhys_factor": 15.9, "classical_barrier_to_nonradiative_capture_eV": 3.74, "emission_peak_if_radiative_eV": 3.91, "emission_width_at_300_K_eV": 0.65}}}, "DD-RSH-CAM": {"method": {"name": "DD-RSH-CAM supercell at one k-point, with the atoms relaxed from where r²SCAN left them after a search in PBEsol, and corrected for its size", "program": "Our DFT code, after the semilocal runs in VASP 6.6.1, with our own scripts for the search, the relaxations and the size correction", "known_error": "As it's run here, against 16 measured levels of s and p elements on a site (13 in Si or Ge), this method was 0.10 eV off on average, or 10% of the gap (42% at worst), and mostly too high, where guessing mid-gap is 31% off. That passed our mark. It gave no value for 2 more. The tests of the method as it's run here weren't blind: the calculation, and our rules for which values count, were refined after results on those cases had been seen, though nothing was fitted to them. Localised holes have come out over 1 eV too deep, which for Li in MgO is over 150% of the measured depth."}, "values": {"host_band_gap_eV": 6.42, "stable_charges": [0, -1, -2], "further_charges_may_be_stable": true, "transition_levels": [{"charges": "0/-1", "above_valence_band_eV": 1.27, "below_conduction_band_eV": 5.15}, {"charges": "-1/-2", "above_valence_band_eV": 1.38, "below_conduction_band_eV": 5.04}], "capture_of_a_carrier": {"charge_before": -1, "captures": "electron", "zero_phonon_line_eV": 5.04, "relaxation_energy_eV": 1.31, "mean_phonon_energy_meV": 64, "huang_rhys_factor": 20.4, "classical_barrier_to_nonradiative_capture_eV": 2.65, "emission_peak_if_radiative_eV": 3.73, "emission_width_at_300_K_eV": 0.74}}}}, "agreement": "The functionals r²SCAN, HSE06 and DD-RSH-CAM agree that this defect can turn negative (an acceptor level), and that it is stable at a charge of 0, −1 and −2. A level counts here however deep it is, and needn't dope the crystal. Further charges may be stable in each. Of the levels that can be compared, (−1/−2) differs most: r²SCAN, HSE06 and DD-RSH-CAM put it 18%, 10% and 21% of the way up their gaps, and differ by 11% of the gap. Levels that aren't settled in r²SCAN are left out of this comparison, and may differ more. These results aren't independent: the hybrids start from r²SCAN's structures and spins, or from each other's, and try no other charge, and r²SCAN takes HSE06's band edges.", "formation_energy_from_the_elements_in_mid_gap": {"about": "The guest comes from its element at 0 K, and any atom that it replaces returns to its own, so no compound limits their chemical potentials. The Fermi level is in the middle of HSE06's gap, and each method has its own lowest charge there. The elements have r²SCAN's structures and magnetic orders in each method, but for weak moments and moves worth under 0.05 eV, and any change that r²SCAN found in a larger supercell is added in each. Unless it's noted otherwise, the r²SCAN and rev-vdW-DF2 values are VASP's, shifted by our DFT code's difference from it on single points in r²SCAN. The HSE06 value comes from the same code and supercells as its levels, with no dispersion forces. The rev-vdW-DF2 value comes from single points in VASP on r²SCAN's structures and spins, at each charge within 0.5 eV of the lowest in r²SCAN. HSE06's and rev-vdW-DF2's formation energies haven't been checked against measurements. HSE06's value rests on elemental La, and a hybrid is poorly suited to a metal with partly filled d bands.", "r²SCAN": {"program": "VASP, shifted towards our DFT code", "charge": -2, "energy_eV": 5.23}, "HSE06": {"program": "our DFT code", "charge": -2, "energy_eV": 5.24, "by_charge_with_fermi_level_at_valence_band_top_eV": {"0": 9.63, "−1": 10.16, "−2": 10.72}}, "rev-vdW-DF2": {"program": "VASP, shifted towards our DFT code", "charge": -2, "energy_eV": 4.8}, "agreement": {"on_the_sign": "they agree", "spread_eV": 0.44, "spread_as_percent_of_the_mean_size": 9}}, "explaining_quantities": {"about": "These are for the first supercell, and the charges that came out stable, except those whose energy is only an estimate. Each functional relaxes from the last one's structure, and stops once it's predicted to gain under 8 meV more (16 in r²SCAN, after its first step), so distances may be a few hundredths of an Å off its own minimum, or still the last one's. One k-point can split bonds that should be equal, by as much as 6% for a soft centre in a narrow gap, and so a splitting of that size doesn't show a real distortion. A guest's move off its site may be false too. Orbitals are Kohn–Sham ones at the supercell's one k-point, which misses the band edges, and count from that functional's own valence-band top with no correction for the cell's charge, so they aren't transition levels. The nearest atoms needn't all be bonded.", "host_band_edges_on_r²SCAN's_structure_with_the_mean_potentials_aligned": {"r²SCAN": {"valence_band_top_eV": 0.0, "conduction_band_bottom_eV": 4.39}, "HSE06": {"valence_band_top_eV": -0.78, "conduction_band_bottom_eV": 4.54}}, "host_static_permittivity_in_r²SCAN_principal_values": [26.1, 26.1, 29.2], "r²SCAN": {"moments_and_shares": "within VASP's atomic spheres", "nearest_atoms_of_the_replaced_atom_Å": {"O": [2.52, 2.52, 2.52, 2.68, 2.68, 2.68, 2.68, 2.68, 2.68, 2.84, 2.85, 2.85]}, "by_charge": {"-1": {"nearest_atoms_Å": {"O": [2.58, 2.66, 2.66, 2.72, 2.72, 2.76, 2.76, 2.81, 2.82, 2.83, 2.86, 2.87]}, "guest_off_its_site_Å": 0.05, "largest_move_of_a_host_atom_Å": 0.24, "percent_of_the_trapped_carrier_on_the_guest": 2}, "-2": {"nearest_atoms_Å": {"O": [2.62, 2.65, 2.66, 2.72, 2.73, 2.74, 2.78, 2.79, 2.82, 2.83, 2.86, 2.9]}, "guest_off_its_site_Å": 0.0, "largest_move_of_a_host_atom_Å": 0.24, "the_cell's_moment_μB": 0, "highest_filled_orbital": {"eV": -0.01, "percent_on_the_guest": 0}, "lowest_empty_orbital": {"eV": 4.79, "percent_on_the_guest": 0}}}}, "HSE06": {"moments_and_shares": "Hirshfeld's and Voronoi's, in our DFT code", "nearest_atoms_of_the_replaced_atom_Å": {"O": [2.49, 2.49, 2.5, 2.68, 2.68, 2.69, 2.69, 2.69, 2.69, 2.86, 2.88, 2.88]}, "by_charge": {"0": {"nearest_atoms_Å": {"O": [2.71, 2.73, 2.73, 2.74, 2.75, 2.75, 2.75, 2.83, 2.84, 2.84, 2.85, 2.86]}, "guest_off_its_site_Å": 0.03, "largest_move_of_a_host_atom_Å": 0.85, "the_cell's_moment_μB": 0, "highest_filled_orbital": {"eV": -0.04, "percent_on_the_guest": 0}, "lowest_empty_orbital": {"eV": 4.92, "percent_on_the_guest": 1}}, "-1": {"nearest_atoms_Å": {"O": [2.56, 2.66, 2.66, 2.7, 2.7, 2.76, 2.76, 2.83, 2.85, 2.85, 2.86, 2.88]}, "guest_off_its_site_Å": 0.05, "largest_move_of_a_host_atom_Å": 0.25, "the_cell's_moment_μB": 1, "moment_on_the_guest_μB": 0.01, "highest_filled_orbital": {"eV": -0.04, "percent_on_the_guest": 0}, "lowest_empty_orbital": {"eV": 1.1, "percent_on_the_guest": 2}}, "-2": {"nearest_atoms_Å": {"O": [2.62, 2.66, 2.67, 2.71, 2.73, 2.75, 2.8, 2.81, 2.84, 2.84, 2.87, 2.92]}, "guest_off_its_site_Å": 0.0, "largest_move_of_a_host_atom_Å": 0.25, "the_cell's_moment_μB": 0, "highest_filled_orbital": {"eV": -0.01, "percent_on_the_guest": 0}, "lowest_empty_orbital": {"eV": 5.91, "percent_on_the_guest": 0}}}}, "DD-RSH-CAM": {"moments_and_shares": "Hirshfeld's and Voronoi's, in our DFT code", "nearest_atoms_of_the_replaced_atom_Å": {"O": [2.5, 2.51, 2.51, 2.68, 2.68, 2.68, 2.69, 2.69, 2.69, 2.86, 2.86, 2.87]}, "by_charge": {"0": {"nearest_atoms_Å": {"O": [2.71, 2.73, 2.73, 2.74, 2.75, 2.76, 2.76, 2.84, 2.84, 2.84, 2.84, 2.86]}, "guest_off_its_site_Å": 0.03, "largest_move_of_a_host_atom_Å": 0.86, "the_cell's_moment_μB": 0, "highest_filled_orbital": {"eV": -0.04, "percent_on_the_guest": 0}, "lowest_empty_orbital": {"eV": 6.43, "percent_on_the_guest": 2}}, "-1": {"nearest_atoms_Å": {"O": [2.55, 2.66, 2.66, 2.7, 2.71, 2.76, 2.76, 2.82, 2.85, 2.86, 2.88, 2.89]}, "guest_off_its_site_Å": 0.05, "largest_move_of_a_host_atom_Å": 0.25, "the_cell's_moment_μB": 1, "moment_on_the_guest_μB": 0.02, "highest_filled_orbital": {"eV": -0.05, "percent_on_the_guest": 0}, "lowest_empty_orbital": {"eV": 2.94, "percent_on_the_guest": 3}}, "-2": {"nearest_atoms_Å": {"O": [2.63, 2.66, 2.67, 2.72, 2.74, 2.75, 2.79, 2.8, 2.83, 2.84, 2.87, 2.91]}, "guest_off_its_site_Å": 0.0, "largest_move_of_a_host_atom_Å": 0.26, "the_cell's_moment_μB": 0, "highest_filled_orbital": {"eV": -0.04, "percent_on_the_guest": 0}, "lowest_empty_orbital": {"eV": 6.95, "percent_on_the_guest": 0}}}}}, "structure": {"host": {"relaxed_in": "r²SCAN", "relaxed_by": "our DFT code", "cell": {"a": 5.369, "c": 13.111}, "sites": [["La", "6a", 0, 0, 0.25], ["Al", "6b", 0, 0, 0], ["O", "18e", 0.47, 0, 0.25]], "starting_structure": "a measured one from the Crystallography Open Database"}, "defect_in_r²SCAN": {"supercell_vectors_Å": [[-5.369, 3.1, 8.74], [-5.369, -3.1, -8.74], [0.0, -6.199, 8.74]], "the_16_nearest_atoms_from_the_guest_by_charge_Å": {"-1": [["O", 2.58, 0.01, -0.01], ["O", -1.31, 0.75, 2.19], ["O", -1.32, -0.74, -2.19], ["O", -1.37, 2.34, -0.09], ["O", -1.38, -2.34, 0.09], ["O", 0.21, 1.59, -2.24], ["O", 0.21, -1.59, 2.25], ["O", -2.81, 0.0, 0.01], ["O", 1.38, -2.46, -0.11], ["O", 1.39, 2.46, 0.11], ["O", 1.45, 0.87, 2.31], ["O", 1.44, -0.88, -2.33], ["Al", -2.61, -1.54, -1.09], ["Al", -2.6, 1.55, 1.1], ["Al", 0.04, 0.0, -3.26], ["Al", 0.04, 0.0, 3.26]], "-2": [["O", 2.62, -0.02, 0.03], ["O", -1.36, -0.71, -2.16], ["O", -1.35, 0.74, 2.17], ["O", -1.43, 2.31, -0.11], ["O", -1.42, -2.33, 0.09], ["O", 0.17, -1.58, 2.23], ["O", 0.16, 1.61, -2.26], ["O", 1.34, 2.45, 0.09], ["O", 1.34, -2.48, -0.11], ["O", 1.4, -0.85, -2.31], ["O", 1.41, 0.88, 2.33], ["O", -2.9, -0.02, 0.02], ["Al", 0.0, 0.0, -3.25], ["Al", -0.01, 0.0, 3.25], ["Al", 2.67, -1.54, -1.08], ["Al", 2.67, 1.54, 1.08]]}}}, "notes": {"on all the methods": ["Charges from 0 to −2 were calculated, in a supercell of 80 atoms whose images lie 10.7 Å apart. There, at one mean-value k-point, away from Γ, VASP relaxed 41 defect structures with PBEsol, and then, with r²SCAN, the best at each charge that the defect held. A relaxation stops, often at its first step in the second functional, once it is predicted to gain under 4 meV more in the first or 8 meV in the second (16 after its first step), and that gain is counted. One that runs out of steps may have up to 50 meV left. The size correction (after Kumagai and Oba) uses a static permittivity of 26 to 29 by axis. Of the structures in PBEsol, 16 began from random distortions, at charges of 0 and −2, and twelve of these came to no usable end. Where PBEsol left other forms near the best there, the lowest few were relaxed in r²SCAN too. Last, at 0, nine in PBEsol began with two of the host's O atoms joined, which led to a lower state at a charge of 0. That stage, with its finds carried to nearby charges, lowered the first supercell's own state by 0.26 eV at 0.", "With r²SCAN, VASP also ran the states that are stable or nearly so in a larger supercell, of 200 atoms whose images lie 14.2 Å apart, but not every run there finished and came to rest. So they all keep the first cell's energies.", "Only the nearest neighbours are listed, so longer bonds may be left out.", "Every value leaves out spin–orbit coupling, which in r²SCAN hardly changes the host's gap.", "The host was relaxed with its symmetry kept. On a coarser k-mesh that both codes took, VASP's gap with the supercell's PAW files differs from our DFT code's in HSE06 by +0.005 eV (+0.1%), and in DD-RSH-CAM by +0.012 eV (+0.2%).", "DD-RSH-CAM's share of exact exchange comes from the electronic permittivity in r²SCAN, and wasn't made self-consistent. Fitted to the screening in the random-phase approximation on r²SCAN's bands, its inverse range is 1.53 Å⁻¹.", "The search can still miss a lower structure. In 91 settled defects of a random sample, twelve further random starting structures at each charge that they held lowered the least energy at some Fermi level by over 0.1 eV in 11, in r²SCAN's first supercell. The median of those falls was 0.4 eV (17% of the gap), and the largest 1.9 eV. Counting unstable charges too, 27 of 424 states fell by over 0.1 eV. This record's values include no such further random structures.", "At a charge of 0, the search's last stage replaced its earlier state, for a gain of under 0.5 eV. That earlier state could still be the lower in a larger supercell or a hybrid.", "To scale any error here, 0.1 eV is 1.9% of this crystal's gap in HSE06. The tests and other runs of ours that the methods' notes cite mostly used earlier builds of the programs."], "on r²SCAN": ["Aligned by the mean electrostatic potential, HSE06's valence-band top lies 0.78 eV below r²SCAN's, and its conduction-band bottom 0.14 eV above r²SCAN's, whose gap is 4.39 eV with the supercell's settings. Unless it is said below, a deep level stays put while those edges move, so its depth changes by that edge's shift.", "The level (0/−1) isn't given: a further hole may well be held like the one before it, but this method can't show how deeply. At the level (−1/−2) the hole is localised on a single O (one with 2 Al, 1 K and 3 La neighbours). Its energy is taken from the orbital that it empties, in the distorted cell with that orbital filled, since r²SCAN would spread it out, and moves with the valence-band top from r²SCAN to HSE06. It isn't known whether the defect can turn positive.", "At a charge of −2, it has 12 O at 2.62 to 2.90 Å, where La had 12 O at 2.52 to 2.85 Å. At a charge of −1 the defect has the localised hole. 62% of its orbital is on one O, with 8% on another O nearby. The first O's 2 bonds to Al, of 1.88 Å, lengthen by 0.07 Å, its 3 bonds to La, of 2.60 to 2.72 Å, lengthen by between 0.03 and 0.21 Å, and its bond to K, of 2.62 Å, shortens by 0.05 Å.", "At a charge of 0 it or the atoms near it can rearrange, but the best such structure that was found misses being stable by 0.14 eV where it comes nearest: it has 12 O at 2.70 to 2.85 Å and 7 Al at 3.24 to 3.27 Å, where La had 12 O at 2.52 to 2.85 Å and 7 Al at 3.28 Å, and one O atom has moved 0.8 Å towards the defect's site, and two O have formed a bond of 1.56 Å.", "At a charge of −1 the defect can capture an electron from the conduction-band bottom, which frees 4.37 eV. The atoms then move, by 2.4 amu^½ Å in mass-weighted distance, and give 0.96 eV to phonons, so the emission peaks at 3.41 eV. Of that relaxation, 0.36 eV is the correction for the cell's size, mostly for the ions' polarisation beyond it. The motion and its forces are only those within the cell. By the forces that set off that motion, the phonons' mean energy is 62 meV, and so the Huang–Rhys factor is 15. That makes the band 0.57 eV wide at half its height in the cold, and 0.63 eV at 300 K. The two states' parabolas cross 3.0 eV up, which is the classical barrier to capture without light. Any error in HSE06's gap passes into these energies. Stiff modes rule the phonons' mean energy, so the Huang–Rhys factor is a lower bound. In our tests of an earlier version of this method in GaN, emission peaks were 0.15 to 0.9 eV too low, or 4 to 26% of its gap.", "Much of the conduction-band bottom lies on La, whose 4f levels r²SCAN misplaces, so the defect's levels are less sure than usual.", "These further numbers aren't settled. By r²SCAN's own states, at 0, −1 and −2, without the trapped one, (0/−2) lies 0.42 eV above the valence-band top, and the metastable (0/−1) lies 0.67 eV above the valence-band top. A carrier in a wide orbital is counted from its band edge there, and moves with it from r²SCAN to HSE06. The energy of so spread a hole depends on the cell. At its one k-point, the perfect crystal's highest filled level lies 0.08 eV below the valence-band top.", "By this method a hole also traps itself in the perfect crystal, by 0.36 eV, so no more than the rest of its depth binds it to the defect.", "These numbers aren't settled, and are only for information. With the Fermi level at the valence-band top, the formation energy came out at 3.86 eV or less at a charge of 0. A bound isn't a run's energy, but that of the next charge with a weakly bound carrier added.", "O₂ is taken as no richer than at 1000 K and 1 bar, and all else is at 0 K. With the Fermi level less than 2.90 eV below the conduction-band bottom its energy is below zero, so it would form until it had pushed the Fermi level back.", "HSE06 often makes so wide a gap too narrow, by a few tenths of an eV or, in the widest, by over 2 eV, so levels may lie further from one edge or both than is given, and one just inside the true gap may be missed. The edges' error also passes into the formation energies of charged states, and of those with a shallow or localised carrier.", "The chemical potentials rest on energies at 0 K in r²SCAN, by our DFT code, of the elements, the host and any competing phases, each relaxed within its symmetry and searched for lower magnetic states in small cells. Those phases were picked from lists of known and predicted crystals by earlier calculations and learned potentials' estimates, so one may have been missed. Unmeasured cells that seem to be only the host with a little of the guest weren't counted.", "The formation energy depends only on the difference between the two chemical potentials, and other pairs may give the same."], "on HSE06": ["Our DFT code then relaxed the perfect cell and four of the defect's structures in HSE06, on the same lattice. The perfect cell's atoms moved by up to 0.03 Å, which gained 0.03 eV, and the defect's structures were given the same moves beforehand. The valence-band top and the gap of 5.48 eV are HSE06's by our DFT code for the crystal's own cell, whose atoms were relaxed likewise, but on a k-mesh and with its symmetry kept. That widened the gap by 0.16 eV.", "At each structure's end our DFT code searched for a lower electronic state, with the net spin free. The atoms were held in that search, so it can miss a state that is lower only once they have moved. For the states that count it found none more than 0.03 eV lower.", "As the Fermi level rises through the gap, the defect's charge goes from 0 to −1, then −2. (0/−1) lies 0.54 eV above the valence-band top and 4.94 eV below the conduction-band bottom. (−1/−2) lies 0.56 eV above the valence-band top and 4.92 eV below the conduction-band bottom. No positive state was found to be stable in the gap.", "Counting from the valence-band top, the study from r²SCAN's energies, in HSE06's gap of 5.32 eV on r²SCAN's structure, has (0/−1) not settled; (−1/−2) at 0.95 eV. That study's energy at a charge of −1 isn't plain r²SCAN's, whose self-interaction tends to spread a carrier. The trapped hole's energy is taken from its orbital, as calculated in the same structure without that carrier.", "At a charge of −2, it has 12 O at 2.62 to 2.92 Å, where La had 12 O at 2.49 to 2.87 Å. At a charge of −1, with one unpaired electron and 63% of the atoms' spin on one O, it has 12 O at 2.56 to 2.88 Å, where La had 12 O at 2.49 to 2.87 Å. At a charge of 0, it has 12 O at 2.71 to 2.86 Å and 7 Al at 3.24 to 3.27 Å, where La had 12 O at 2.49 to 2.87 Å and 7 Al at 3.28 Å, and one O atom has moved 0.8 Å towards the defect's site, and two O have formed a bond of 1.49 Å.", "The defect's own relaxation in HSE06 gained 0.08 eV at 0, 0.02 eV at −1 and 0.02 eV at −2. With self-interaction taken out, the study in r²SCAN traps a hole 0.95 eV from the valence-band top, at a charge of −1. Methods can differ by half an eV or more on such a carrier, even on one structure.", "At a charge of −1 the defect can capture an electron from the conduction-band bottom, which frees 4.92 eV. The atoms then move, by 2.3 amu^½ Å in mass-weighted distance, and give 1.02 eV to phonons, so the emission peaks at 3.91 eV. Of that relaxation, 0.37 eV is the correction for the cell's size, mostly for the ions' polarisation beyond it. The motion and its forces are only those within the cell. By the forces that set off that motion, the phonons' mean energy is 64 meV, and so the Huang–Rhys factor is 16. That makes the band 0.60 eV wide at half its height in the cold, and 0.65 eV at 300 K. The two states' parabolas cross 3.7 eV up, which is the classical barrier to capture without light. Any error in HSE06's gap passes into these energies. Stiff modes rule the phonons' mean energy, so the Huang–Rhys factor is a lower bound. This hybrid's light, as it's calculated here, wasn't checked against measurement.", "Much of the conduction-band bottom lies on La, whose 4f levels r²SCAN misplaces, so the defect's levels are less sure than usual. No run was made at a positive charge, since the search stops where PBEsol shows no level of the defect's own for more holes, so such a state isn't ruled out.", "The charge −1 is stable by only 0.01 eV, which is within this method's error, so it may not be stable at all. HSE06 often makes so wide a gap too narrow, by a few tenths of an eV or, in the widest, by over 2 eV, so levels may lie further from one edge or both than is given, and one just inside the true gap may be missed.", "The search can miss holes that are trapped on separate anions, and the hybrid was given a further start for them only where its notes say so, on one choice of atoms. So a state with several holes may lie lower than any here, by some tenths of an eV or more, which would move or add levels on the valence band's side.", "This K has no valence electron left to give once the defect's charge is −2, so at 0 the further holes are on the host's atoms."], "on DD-RSH-CAM": ["Our DFT code then relaxed the perfect cell and four of the defect's structures in DD-RSH-CAM, on the same lattice. The perfect cell's atoms moved by up to 0.02 Å, which gained 0.02 eV, and the defect's structures were given the same moves beforehand. The valence-band top and the gap of 6.42 eV are DD-RSH-CAM's by our DFT code for the crystal's own cell, whose atoms were relaxed likewise, but on a k-mesh and with its symmetry kept. That widened the gap by 0.10 eV. DD-RSH-CAM's share of exact exchange falls from 100% at short range to 23% at long range, which is the inverse of the crystal's electronic permittivity, and is half way between at 0.3 Å.", "At each structure's end our DFT code searched for a lower electronic state, with the net spin free. The atoms were held in that search, so it can miss a state that is lower only once they have moved. For the states that count it found none more than 0.03 eV lower.", "As the Fermi level rises through the gap, the defect's charge goes from 0 to −1, then −2. (0/−1) lies 1.27 eV above the valence-band top and 5.15 eV below the conduction-band bottom. (−1/−2) lies 1.38 eV above the valence-band top and 5.04 eV below the conduction-band bottom. No positive state was found to be stable in the gap.", "Counting from the valence-band top, the study from r²SCAN's energies, in HSE06's gap of 5.3 eV, has (0/−1) not settled; (−1/−2) at 0.95 eV. That puts (−1/−2) 4.37 eV below HSE06's conduction-band bottom. That study's energy at a charge of −1 isn't plain r²SCAN's, whose self-interaction tends to spread a carrier. The trapped hole's energy is taken from its orbital, as calculated in the same structure without that carrier.", "At a charge of −2, it has 12 O at 2.63 to 2.91 Å, where La had 12 O at 2.51 to 2.86 Å. At a charge of −1, with one unpaired electron and 78% of the atoms' spin on one O, it has 12 O at 2.55 to 2.89 Å, where La had 12 O at 2.51 to 2.86 Å. At a charge of 0, it has 12 O at 2.71 to 2.86 Å and 7 Al at 3.24 to 3.28 Å, where La had 12 O at 2.51 to 2.86 Å and 7 Al at 3.28 Å, and one O atom has moved 0.9 Å towards the defect's site, and two O have formed a bond of 1.47 Å.", "The defect's own relaxation in DD-RSH-CAM gained 0.11 eV at 0, 0.06 eV at −1 and 0.02 eV at −2. With self-interaction taken out, the study in r²SCAN traps a hole 0.95 eV from the valence-band top, at a charge of −1. Methods can differ by half an eV or more on such a carrier, even on one structure.", "At a charge of −1 the defect can capture an electron from the conduction-band bottom, which frees 5.04 eV. The atoms then move, by 2.6 amu^½ Å in mass-weighted distance, and give 1.31 eV to phonons, so the emission peaks at 3.73 eV. Of that relaxation, 0.41 eV is the correction for the cell's size, mostly for the ions' polarisation beyond it. The motion and its forces are only those within the cell. By the forces that set off that motion, the phonons' mean energy is 64 meV, and so the Huang–Rhys factor is 20. That makes the band 0.68 eV wide at half its height in the cold, and 0.74 eV at 300 K. The two states' parabolas cross 2.6 eV up, which is the classical barrier to capture without light. Any error in DD-RSH-CAM's gap passes into these energies. Stiff modes rule the phonons' mean energy, so the Huang–Rhys factor is a lower bound. This hybrid's light, as it's calculated here, wasn't checked against measurement.", "Much of the conduction-band bottom lies on La, whose 4f levels r²SCAN misplaces, so the defect's levels are less sure than usual. No run was made at a positive charge, since the search stops where PBEsol shows no level of the defect's own for more holes, so such a state isn't ruled out.", "The charge −1 is stable by only 0.05 eV, which is within this method's error, so it may not be stable at all. In our tests on oxides of Zn, Cd or main-group metals, DD-RSH-CAM's gap was usually wider than the measured one, in nine of them by 0.7 eV on average. So this gap may be too wide, and levels may lie nearer one edge or both than is given.", "The search can miss holes that are trapped on separate anions, and the hybrid was given a further start for them only where its notes say so, on one choice of atoms. So a state with several holes may lie lower than any here, by some tenths of an eV or more, which would move or add levels on the valence band's side.", "This K has no valence electron left to give once the defect's charge is −2, so at 0 the further holes are on the host's atoms."]}, "run_times": ["HSE06 single point, with a search for lower states, in our DFT code, 2 runs (80 atoms): 120 to 240 s each on 8 vCPUs (AMD EPYC).", "HSE06 relaxation, with a search for lower states, in our DFT code, 5 runs (80 atoms): 300 to 4,121 s each on 8 vCPUs (AMD EPYC, Intel Xeon).", "HSE06 band edges of the host in our DFT code (10 atoms): 9 s on 16 vCPUs (AMD EPYC).", "HSE06 relaxation of the host's own cell in our DFT code (10 atoms): 35 s on 8 vCPUs (Intel Xeon).", "HSE06 band edges of the host in our DFT code (10 atoms): 36 s on 8 vCPUs (Intel Xeon).", "DD-RSH-CAM single point, with a search for lower states, in our DFT code, 2 runs (80 atoms): 266 to 349 s each on 8 vCPUs (AMD EPYC, Intel Xeon).", "DD-RSH-CAM relaxation, with a search for lower states, in our DFT code, 5 runs (80 atoms): 354 to 4,525 s each on 8 vCPUs (AMD EPYC, Intel Xeon).", "DD-RSH-CAM band edges of the host in our DFT code (10 atoms): 19 s on 16 vCPUs (AMD EPYC).", "DD-RSH-CAM relaxation of the host's own cell in our DFT code (10 atoms): 54 s on 8 vCPUs (Intel Xeon).", "DD-RSH-CAM band edges of the host in our DFT code (10 atoms): 38 s on 8 vCPUs (AMD EPYC).", "HSE06 single point of a reference in our DFT code, 2 runs (1 to 4 atoms): 16 to 67 s each on 8 vCPUs (AMD EPYC).", "r²SCAN single point, with a search for lower states, in our DFT code, 3 runs (80 atoms): 42 to 138 s each on 8 vCPUs (AMD EPYC, Intel Xeon).", "r²SCAN single point of a reference in our DFT code, 2 runs (1 to 4 atoms): 4 to 5 s each on 8 vCPUs (AMD EPYC)."]}